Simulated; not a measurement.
{"formula": "BaGaAlSe4", "space_group": "P4/nbm", "property": "Seebeck coefficient against doping and temperature", "of": {"carriers": "holes"}, "method": {"name": "Boltzmann equation at a constant relaxation time, on HSE06's bands with spin–orbit coupling, as our own script fitted them to its levels and r²SCAN's", "program": "The DFT code and BoltzTraP2 26.3.1", "known_error": "In our only tests with gaps over 1 eV in r²SCAN, on three oxides and TiCoSb, whose gaps reach 2.2 eV, it fell short of all 14 measured coefficients, typically by a third. Our checks add no k-points between the lines that a note describes, so a value can occasionally be off by several times what they show, above all where many bands cross near an edge, as in a supercell."}, "notes": ["Each mass is that of one parabolic band with as many holes and the same conductivity or Seebeck coefficient.", "The values without an axis are for grains of all orientations side by side.", "While one sign of carrier conducts, the coefficient depends on how the relaxation time changes with energy, and not on its length. The second set of values has scattering in proportion to the density of states, which in doped crystals missed measurements by more, nearly always falling short, and sometimes had the wrong sign.", "The highest power factor is sought among the dopings of 10¹⁷ to 10²¹ per cm³ that give the coefficient the carriers' own sign, and leave the Fermi level within 0.5 eV of the gap.", "Doping only moves the Fermi level in the static crystal's bands, which is crude at 10²¹ per cm³. Phonon drag and polarons are left out, and whether the crystal can be so doped or so heated isn't calculated.", "The remaining notes are on the crystal's structure and ground state.", "The gap in r²SCAN+rVV10 is typically 20 to 30% too narrow, by our tests."], "structure": {"origin_choice": 2, "cell": {"a": 8.032, "c": 6.203}, "sites": [["Ba", "2a", 0.25, 0.25, 0], ["Ga", "2d", 0.75, 0.25, 0.5], ["Al", "2c", 0.75, 0.25, 0], ["Se", "8m", 0.0876, 0.9124, 0.2482]], "relaxed_in": "r²SCAN+rVV10", "starting_structure": "a calculated one, made by putting other elements into a structure from the Materials Project or the Crystallography Open Database and relaxing it with the learned potential PET-OMat"}, "values": {"net_doping_per_cm3": [1e+18, 1e+19, 1e+20, 1e+21], "seebeck_coefficient_microvolt_per_K": {"300 K": [536, 343, 178, 57], "600 K": [654, 456, 265, 98], "900 K": [706, 508, 312, 128]}, "seebeck_coefficient_with_scattering_by_density_of_states_microvolt_per_K": {"300 K": [429, 239, 103, 27], "600 K": [562, 366, 186, 53], "900 K": [631, 433, 242, 77]}, "seebeck_coefficient_by_axis_microvolt_per_K": {"a": {"300 K": [523, 331, 171, 56], "600 K": [648, 450, 260, 95], "900 K": [702, 504, 308, 125]}, "c": {"300 K": [561, 366, 188, 59], "600 K": [664, 466, 273, 103], "900 K": [713, 515, 318, 133]}}, "conductivity_over_relaxation_time_1e18_per_ohm_m_s": {"300 K": [0.025, 0.25, 2.4, 22], "600 K": [0.023, 0.23, 2.3, 20], "900 K": [0.02, 0.2, 2.0, 17]}, "conductivity_over_relaxation_time_by_axis_1e18_per_ohm_m_s": {"a": {"300 K": [0.026, 0.25, 2.3, 19], "600 K": [0.021, 0.21, 2.1, 18], "900 K": [0.018, 0.18, 1.8, 15]}, "c": {"300 K": [0.025, 0.25, 2.7, 26], "600 K": [0.026, 0.26, 2.6, 24], "900 K": [0.024, 0.24, 2.4, 21]}}, "fermi_level_below_the_valence_band_top_eV": {"300 K": [-0.08, -0.02, 0.05, 0.21], "600 K": [-0.24, -0.12, 0.0, 0.19], "900 K": [-0.43, -0.25, -0.07, 0.16]}, "conductivity_mass_in_electron_masses": {"300 K": [1.1, 1.1, 1.2, 1.3], "600 K": [1.2, 1.2, 1.2, 1.4], "900 K": [1.4, 1.4, 1.4, 1.7]}, "seebeck_mass_in_electron_masses": {"300 K": [1.4, 1.4, 1.7, 1.9], "600 K": [1.7, 1.7, 1.8, 1.8], "900 K": [1.7, 1.7, 1.7, 1.6]}, "highest_power_factor_over_relaxation_time_1e10_W_per_m_K2_s": {"300 K": 8.9, "600 K": 22, "900 K": 30}, "doping_at_that_power_factor_per_cm3": {"300 K": 3e+20, "600 K": 5e+20, "900 K": 6e+20}, "seebeck_coefficient_at_that_power_factor_microvolt_per_K": {"300 K": 113, "600 K": 150, "900 K": 172}, "gap_of_these_bands_eV": 2.72}, "ground_state": {"method": "r²SCAN+rVV10", "program": "dft", "energy_above_hull_meV_per_atom": 6, "magnetic_order": "none"}, "notes_on_the_results": {"notes": ["The bands are r²SCAN's, corrected by a fit to HSE06's own levels at 35 k-points. Near the edges the fit misses a point that is left out of it by about 2 meV, on average.", "The bands have a gap of 2.72 eV, against a gap of 2.24 eV in r²SCAN with spin–orbit coupling.", "Within 0.3 eV of their top, the valence bands have maxima at Γ (one valley), at Γ (one valley, 0.06 eV lower) and at M (one valley, 0.20 eV lower). Valleys with a barrier of under 15 meV between them count as one. Where two bands cross, the interpolation can make the crossing look like a valley.", "The sums count the calculated bands' states within 1.2 eV of the band edges, with BoltzTraP2's limit on the Fermi function's argument (fd._FD_XMAX) set to 60. For the second set, our script finds the mean squared velocity at each energy in bins of 0.005 meV, on up to eight randomly shifted k-meshes.", "BoltzTraP2 interpolated the bands from 282 k-points that symmetry leaves distinct, and misses further points near the edges by about 1 meV. The crystal's lattice planes lie up to 8.0 Å apart, so each k-point near a band edge was put on a line of 16 across the zone, at right angles to those planes. As a check, the sums were repeated with lines of half as many, with other random shifts. That changes the given tables of Seebeck coefficients and conductivities by 3% or less, with a coefficient's size taken as at least 86 μV/K and at most 500."]}, "run_times": {"this_property": ["r²SCAN single point, 2 runs (14 atoms): 12 s (24 k-points) and 20 s (96 k-points) on 4 vCPUs (AMD EPYC).", "r²SCAN single point with band energies (14 atoms, 24 k-points, bands at 59 k-points): 14 s on 16 vCPUs (AMD EPYC).", "r²SCAN single point with band energies (14 atoms, 24 k-points, bands at 20 k-points): 18 s on 4 vCPUs (AMD EPYC).", "r²SCAN+SOC single point with band energies, 4 runs (14 atoms, 24 k-points): from 9 s (bands at 5 k-points) to 95 s (bands at 69 k-points) on 16 vCPUs, summing to 2.5 min.", "Gaussian-process model of a hybrid's correction to the bands, 3 runs: 1 to 2 s each on 4 vCPUs (AMD EPYC), summing to 5 s.", "HSE06+SOC single point with band energies, 2 runs (14 atoms, 8 k-points, light settings): 2.1 min (bands at 18 k-points) and 2.8 min (bands at 12 k-points) on 32 vCPUs (Intel Xeon).", "r²SCAN+SOC single point with band energies, 3 runs (14 atoms, 24 k-points, bands at 64 k-points): 1.8 to 4.4 min each on 16 vCPUs (Intel Xeon), summing to 8.7 min.", "BoltzTraP2, band interpolation and Boltzmann transport, 2 runs (14 atoms, 12 bands): 9 s (282 irreducible k-points) and 9 s (205 irreducible k-points) on 4 vCPUs (AMD EPYC).", "BoltzTraP2, band interpolation and search for valleys (14 atoms, 12 bands, 96 irreducible k-points): 2 s on 4 vCPUs (AMD EPYC).", "Together these used 5.8 vCPU-hours."]}}